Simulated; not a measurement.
{"formula": "La4N2Se3", "space_group": "C2/m", "property": "spin–orbit splittings at the band edges", "method": {"name": "r²SCAN with spin–orbit coupling", "program": "dft", "known_error": "In our tests on 11 semiconductors with no atom heavier than tellurium, r²SCAN's split-off energies were typically 5% under the measured ones (in Carrier and Wei, arXiv:cond-mat/0403409), while its gaps are usually too narrow, and its spin splittings have had only one test against measurement (Sakano et al., arXiv:1205.3005)."}, "notes": ["The bands, and so the gap, were made self-consistent with spin–orbit coupling, with no atom moved.", "The crystal has an inversion, which with time reversal keeps every level twofold, so no band's spins are split.", "Coordinates of k are in the reciprocal axes of the conventional cell.", "The remaining notes are on the crystal's structure and ground state.", "The gap in r²SCAN+rVV10 is typically 20 to 30% too narrow, by our tests."], "caution": "The crystal's structure or ground state is in some doubt; see the notes after the results.", "values": {"r²SCAN_gap_without_the_coupling_eV": 1.49, "r²SCAN_gap_with_the_coupling_eV": 1.47, "valence_top_at": "Γ", "conduction_bottom_at": "zone-boundary point k = (1, 0, 0)", "valence_spin_splitting_meV": 0, "valence_spin_splitting_coefficient_α_eV_Å": 0, "conduction_spin_splitting_meV": 0, "conduction_spin_splitting_coefficient_α_eV_Å": 0}, "structure": {"cell": {"a": 13.732, "b": 4.157, "c": 9.704, "beta": 124.32}, "sites": [["La", "4i", 0.1131, 0, 0.3967], ["La", "4i", 0.3086, 0, 0.8698], ["N", "4i", 0.3084, 0, 0.6423], ["Se", "2a", 0, 0, 0], ["Se", "4i", 0.384, 0, 0.2664]], "relaxed_in": "r²SCAN+rVV10", "starting_structure": "a guess, made by putting other elements into another crystal's structure, and relaxing or resizing it with learned potentials"}, "ground_state": {"method": "r²SCAN+rVV10", "program": "dft", "energy_above_hull_meV_per_atom": 20, "magnetic_order": "none"}, "notes_on_the_results": {"notes": ["Without the coupling, neither edge is a threefold level that lies clear of the other bands, so no split-off energy is given.", "The remaining notes are on the crystal's structure and ground state.", "The crystal lies 20 meV per atom above another structure of this formula, one built by analogy with a form of Ce₄N₂Se₃, in space group Pnma.", "Another structure of this formula, one from the Materials Project in space group C2/c, lies 18 meV per atom below the crystal."]}, "run_times": {"this_property": ["r²SCAN single point, 2 runs (9 atoms): 10 s (48 k-points) and 20 s (200 k-points) on 4 vCPUs (AMD EPYC).", "r²SCAN single point with band energies, 2 runs (9 atoms, 48 k-points): 16 s (bands at 40 k-points) and 22 s (bands at 89 k-points) on 4 vCPUs (AMD EPYC).", "r²SCAN+SOC single point with band energies (9 atoms, 48 k-points, with a search for the band edges over many further k-points): 17 s on 16 vCPUs (AMD EPYC).", "Together these used 9.1 vCPU-minutes."]}}